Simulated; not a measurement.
{"formula": "Y2Cu3AuGa4", "space_group": "P-4m2", "property": "relaxed structure and formation energy", "method": {"name": "r²SCAN", "program": "dft", "known_error": "On alloys and other crystals with few anions or none in our tests, it missed measured formation enthalpies by 0.05 eV per atom and volumes by 1.5% on average. Its competing phases and elements may have used any of our builds. Put on one zero, their energies agreed within 0.13 meV per atom in nine of ten, but about one magnetic run in fifty ended in another state."}, "notes": ["A learned potential took the relaxation's first steps, and DFT finished it. No distortion of lower symmetry was looked for, except any that an order of spins or orbitals brings, so the crystal may be unstable against one.", "The values with spin–orbit coupling rest on a further run, with no atom moved. All the others leave it out.", "The hull is built from a list of measured and predicted phases of these elements, in the same method. Most of those were relaxed by a learned potential and then loosely by DFT, which in a few left the potential's cell as it was.", "In our tests the cohesive energies of 22 transition metals missed by 0.4 eV per atom on average, and a compound carries its elements' errors in proportion.", "The states at the Fermi level are averaged over about 0.1 eV.", "A label such as Cu1 counts that element's sites, in the structure's order.", "The formation energy is relative to hcp Y (ferromagnetic in r²SCAN, unlike the real metal; the moments lower that metal by about 40 meV per Y atom), fcc Cu, fcc Au and α-Ga.", "Our list of phases has no other structure of this formula, so none was compared."], "structure": {"cell": {"a": 4.13, "c": 10.207}, "sites": [["Y", "2g", 0, 0.5, 0.2552], ["Cu", "1a", 0, 0, 0], ["Cu", "2g", 0, 0.5, 0.6279], ["Au", "1b", 0.5, 0.5, 0], ["Ga", "1c", 0.5, 0.5, 0.5], ["Ga", "1d", 0, 0, 0.5], ["Ga", "2g", 0, 0.5, 0.8575]], "relaxed_in": "r²SCAN", "before_relaxation": {"source": "a calculated one from the Alexandria database", "space_group": "P-4m2", "cell": {"a": 4.179, "c": 10.275}, "sites": [["Y", "2g", 0, 0.5, 0.2541], ["Cu", "1a", 0, 0, 0], ["Cu", "2g", 0, 0.5, 0.6279], ["Au", "1b", 0.5, 0.5, 0], ["Ga", "1c", 0.5, 0.5, 0.5], ["Ga", "1d", 0, 0, 0.5], ["Ga", "2g", 0, 0.5, 0.857]]}}, "values": {"formation_energy_eV_per_atom": -0.535, "energy_above_hull_meV_per_atom": 30, "cohesive_energy_eV_per_atom": 4.01, "band_gap_eV": 0.0, "states_at_fermi_level_per_eV_per_atom": 0.43, "unenhanced_sommerfeld_coefficient_mJ_per_K2_per_mol_of_atoms": 1.01, "density_g_per_cm3": 8.05, "volume_Å3_per_atom": 17.41, "magnetic_order": "none", "formation_energy_with_spin_orbit_eV_per_atom": -0.543, "band_gap_with_spin_orbit_eV": 0.0, "states_at_fermi_level_with_spin_orbit_per_eV_per_atom": 0.42, "dimensions_of_bonding": 3, "is_polar": false, "nearest_neighbours_Å": {"Cu–Ga": 2.34, "Au–Ga": 2.53, "Y–Ga": 3.14}, "neighbours": {"Y": "8 Ga (4 at 3.14 and 4 at 3.24 Å), 6 Cu (4 at 3.15 and 2 at 3.32 Å) and 2 Au at 3.32 Å", "Cu1": "4 Ga at 2.53 Å, 4 Au at 2.92 Å and 4 Y at 3.32 Å [distorted cuboctahedron]", "Cu2": "5 Ga (1 at 2.34 and 4 at 2.44 Å) and 4 Y at 3.15 Å", "Au": "4 Ga at 2.53 Å, 4 Cu at 2.92 Å and 4 Y at 3.32 Å [distorted cuboctahedron]", "Ga1 and Ga2": "4 Cu at 2.44 Å, 4 Ga at 2.92 Å and 4 Y at 3.24 Å [distorted cuboctahedron]", "Ga3": "3 Cu (1 at 2.34 and 2 at 2.53 Å), 2 Au at 2.53 Å and 4 Y at 3.14 Å"}, "shortest_distances_of_other_pairs_Å": {"Cu–Cu": 3.92}, "lowest_mixture_of_other_formulas": [{"formula": "Y2Cu3Ga5", "space_group": "Ibam", "share_of_atoms": 0.5, "formation_energy_eV_per_atom": -0.536, "structure_is_from": "Alexandria"}, {"formula": "YAuGa", "space_group": "Imm2", "share_of_atoms": 0.3, "formation_energy_eV_per_atom": -0.921, "structure_is_by_analogy": true}, {"formula": "Cu3Ga", "space_group": "P6_3/mmc", "share_of_atoms": 0.2, "formation_energy_eV_per_atom": -0.105, "structure_is_from": "the Materials Project"}], "energy_above_that_mixture_meV_per_atom": 30}, "notes_on_the_results": {"notes": ["No lower state came from starting with parallel or opposed spins."]}, "run_times": {"relaxation_and_ground_state": ["The learned potential PET-MAD, first guess at the structure, which DFT may not use (10 atoms): 15 s on 4 vCPUs (AMD EPYC).", "r²SCAN single point, 10 runs: from 10 s (10 atoms, 216 k-points, light settings) to 65 s (20 atoms, 98 k-points, spin-polarised, light settings) on 4 vCPUs (AMD EPYC), summing to 4.8 min.", "r²SCAN single point, 2 runs (20 atoms, 108 k-points, spin-polarised, light settings): 27 to 29 s each on 16 vCPUs (AMD EPYC).", "r²SCAN relaxation, 2 runs (10 atoms): 14 s (256 k-points, 6 steps) and 17 s (486 k-points, 4 steps) on 16 vCPUs (AMD EPYC).", "r²SCAN single point with band energies (10 atoms, 256 k-points, bands at 126 k-points): 16 s on 16 vCPUs (AMD EPYC).", "r²SCAN single point with density of states (10 atoms, 147 k-points, 1,176-point k-mesh for the density of states): 37 s on 4 vCPUs (AMD EPYC).", "r²SCAN+SOC single point with density of states (10 atoms, 147 k-points, 1,176-point k-mesh for the density of states): 33 s on 16 vCPUs (AMD EPYC).", "Together these used 59 vCPU-minutes."]}}